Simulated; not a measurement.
{"formula": "AlTi4Te8", "space_group": "F-43m", "property": "orbital make-up of the electronic states", "method": {"name": "r²SCAN+rVV10, with Löwdin's projections of the states", "program": "our DFT code", "known_error": "In our tests on 61 crystals, our DFT code and VASP agreed within 0.05 eV on a centre and 1 point on a share nine times in ten, but another choice of orbitals often changes a share by 10 to 60% of itself, and typically moves a centre by 0.1 eV, or by 0.3 for an early metal's d and 0.7 for a metal's p."}, "notes": ["Our DFT code projects the states on free atoms' orbitals, made orthogonal by Löwdin's method, and our own script averages over energy, so counts and shares are approximate.", "A shell's centre is the mean energy of the middle 80% of its filled states, over all its element's atoms, and its marks are the means around their 10% and 90% points. Its count includes its share of the bonds, so a formally empty shell has one too.", "Energies are from the valence-band top, and states are counted down to −17 eV. A shell may have gaps between its marks, so its centre is a mean and needn't be a level. Weight in a distant band can pull a mark far out, and the centre too.", "The shares of the highest filled and the lowest empty state are means over any states that are degenerate with them. Those within 0.3 eV can differ, since a flatter band nearby can outweigh that state.", "The rest of the states lies in shells that aren't named, such as most elements' outer s, or in no orbital, as between the atoms. Most metals' empty p shells aren't projected on, so their neighbours' counts and shares take in part of that weight.", "These states are calculated without spin–orbit coupling, which would split Te 5p, and could mix or swap the make-up of the band edges.", "The remaining notes are on the crystal's structure and ground state.", "r²SCAN+rVV10 can choose the wrong magnetic order, or give one to a crystal that really has none."], "caution": "The crystal's structure or ground state is in some doubt; see the notes after the results.", "structure": {"cell": {"a": 11.261}, "sites": [["Al", "4a", 0, 0, 0], ["Ti", "16e", 0.3917, 0.3917, 0.3917], ["Te", "16e", 0.1346, 0.1346, 0.1346], ["Te", "16e", 0.6304, 0.6304, 0.6304]], "relaxed_in": "r²SCAN+rVV10", "starting_structure": "a calculated one, made by putting other elements into a structure from the Materials Project or the Crystallography Open Database and relaxing it with the learned potential PET-OMat"}, "values": {"filled_shells": {"Al 3p": {"electrons_per_atom": 1.8, "centre_eV": null, "lower_mark_eV": null, "upper_mark_eV": -1.6}, "Ti 3d": {"electrons_per_atom": 2.8, "centre_eV": -1.82, "lower_mark_eV": -5.1, "upper_mark_eV": -0.1}, "Te 5s": {"electrons_per_atom": 1.8, "centre_eV": -11.15, "lower_mark_eV": -12.0, "upper_mark_eV": -8.7}, "Te 5p": {"electrons_per_atom": 4.5, "centre_eV": -2.72, "lower_mark_eV": -4.7, "upper_mark_eV": -1.2}}, "shares_within_0.3_eV_of_the_valence_band_top_percent": {"Ti 3d": 81, "Te 5p": 15, "Te 5s": 1, "Al 3p": 1, "the rest": 3}, "shares_within_0.3_eV_of_the_conduction_band_bottom_percent": {"Ti 3d": 86, "Te 5p": 8, "Al 3p": 1, "Te 5s": 1, "the rest": 4}, "shares_of_the_highest_filled_state_percent": {"Ti 3d": 86, "Te 5p": 11, "the rest": 2}, "shares_of_the_lowest_empty_state_percent": {"Ti 3d": 79, "Te 5p": 7, "Al 3p": 2, "Te 5s": 1, "the rest": 10}}, "ground_state": {"method": "r²SCAN+rVV10", "program": "our DFT code", "energy_above_hull_meV_per_atom": 7, "magnetic_order": "antiferromagnetic"}, "notes_on_the_results": {"notes": ["Part of Al 3p lies far down, among the s bands, which pull its lower mark down to −11.5 eV, and can pull its centre too, which comes out at −5.47 eV, so neither is given as a value.", "The remaining notes are on the crystal's structure and ground state.", "In its magnetic order, a distortion strains the crystal by up to 0.2% and shifts atoms by up to 0.09 Å, which is averaged out in the structure that is given.", "Calculated moments can open a gap as narrow as this crystal's in one that is really a metal, as r²SCAN's do in TaSe₂, though a real gap may also be wider."]}, "run_times": {"this_property": ["Our DFT code, r²SCAN+rVV10 single point with density of states (26 atoms, 5×5×5 k-mesh, 8×8×8 k-mesh for the density of states, spin-polarised): 5.2 min on 16 vCPUs (AMD EPYC)."]}}